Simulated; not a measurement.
{"formula": "Sc2Pd9Bi", "space_group": "P4/mmm", "property": "Bader charges", "method": {"name": "r²SCAN, with Bader's analysis of the density", "program": "our DFT code", "known_error": "In our tests on over 100 crystals, our DFT code's and VASP's mean charges of an element differed by 0.01 e in the median, and by about 0.3 e at most, in perchlorates, where our DFT code's match a calculation with all the electrons."}, "notes": ["Sites are numbered by element in the order of the structure's list, and are given only where an element's atoms differ by 0.05 e or more.", "A Bader charge is not an oxidation state: in a salt it's usually smaller, and in an alloy it also counts how the atoms share the space.", "Our own script averages the atoms' charges, and gives any maximum of the density on a bond between two like atoms of a non-metal or metalloid to those atoms.", "Electrons between the atoms, as in an electride, count as an atom's unless the density has a maximum there.", "The values leave out spin–orbit coupling."], "values": {"mean_charges_e": {"Sc": 1.67, "Pd": -0.45, "Bi": 0.71}, "charges_of_unlike_sites_e": {"Pd1": -0.26, "Pd2": -0.58, "Pd3": -0.53, "Pd4": -0.39}, "mean_basin_volumes_Å3": {"Sc": 9.9, "Pd": 17.3, "Bi": 18.3}}, "structure": {"cell": {"a": 4.012, "c": 12.062}, "sites": [["Sc", "2g", 0, 0, 0.34], ["Pd", "1c", 0.5, 0.5, 0], ["Pd", "2e", 0, 0.5, 0.5], ["Pd", "2h", 0.5, 0.5, 0.3347], ["Pd", "4i", 0, 0.5, 0.1739], ["Bi", "1a", 0, 0, 0]], "relaxed_in": "r²SCAN", "starting_structure": "a calculated one from the Alexandria database"}, "ground_state": {"method": "r²SCAN", "program": "our DFT code", "energy_above_hull_meV_per_atom": 0, "magnetic_order": "none"}, "run_times": {"this_property": ["Our DFT code, r²SCAN single point with Bader charges (12 atoms, 432 k-points): 36 s on 4 vCPUs (AMD EPYC)."]}}